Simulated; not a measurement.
{"formula": "Y2FeRu3", "space_group": "R-3m", "property": "magnetic moments under pressure", "method": {"name": "r²SCAN, from cells of slightly less and more volume with the shape and atoms relaxed, at 0 K", "program": "dft", "known_error": "In our tests of r²SCAN on three strongly magnetic metals, the net moment's fall with pressure was within 12% of the measured one in two of them, but three times too small in YFe₂, and in 29 crystals whose d ln m/d ln V was 1 or more, another meta-GGA found no magnetic order in half, and typically differed by a factor of two in the rest."}, "notes": ["The remaining notes are on the crystal's structure and ground state.", "r²SCAN can give a metal moments that are too large, or that the real one lacks, and can choose the wrong order."], "values": {"log_moment_slope_with_log_volume": 1.22, "hydrostatic_bulk_modulus_GPa": 151}, "structure": {"cell": {"a": 5.368, "c": 12.565}, "sites": [["Y", "6c", 0, 0, 0.3752], ["Fe", "3a", 0, 0, 0], ["Ru", "9d", 0.5, 0, 0.5]], "relaxed_in": "r²SCAN", "starting_structure": "a calculated one from the Alexandria database"}, "ground_state": {"method": "r²SCAN", "program": "dft", "energy_above_hull_meV_per_atom": 0, "magnetic_order": "ferromagnetic"}, "notes_on_the_results": {"notes": ["With 2% less and more volume (steps of 0.02 in ln V), and the shape and atoms relaxed, in the same magnetic order, the pressure changes by +3.16 and −2.88 GPa, which is a bulk modulus of 151 GPa. Each 1% of volume changes a by 0.30% and c by 0.41%.", "The integral of the spin density's size, which is 0.72 μB per atom, changes by −2.31% when squeezed and by +2.58% when stretched, so d ln m/d ln V is 1.22. The net moment changes by +0.030 and −0.056 μB per formula unit."]}, "run_times": {"this_property": ["r²SCAN relaxation in a fixed cell, 5 runs (6 atoms, 1,024 k-points, spin-polarised): from 13 s (1 step) to 21 s (3 steps) on 16 vCPUs (AMD EPYC), summing to 82 s."]}}